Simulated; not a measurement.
{"formula": "Ni(BF4)F", "space_group": "C2/c", "property": "dielectric response", "method": {"name": "r²SCAN+U (U = 2.4 eV on Ni) finite displacements for the vibrations and the Born charges, by forces and Berry phases, and HSE06 perturbation theory for the electronic permittivity, at 0 K, in its magnetic order", "program": "dft", "known_error": "In our tests of this method on magnetic insulators in which HSE06 gave a value, most of them with a U, the electronic permittivity was typically 5% from the measured one (12 crystals, whose mean errors reached 10%), and the static one typically 7% (15, many measured at room temperature, whose mean errors reached 21%)."}, "notes": ["Perturbation theory here doesn't take r²SCAN with spin, so the electronic permittivity is HSE06's, on the same structure.", "The indices and the reflectance, at normal incidence, hold well below the gap and above the vibrations, and the polarisability is by Clausius and Mossotti's relation. A single permittivity is a mean over directions, and the single index and the reflectance follow from the mean electronic permittivity. The principal indices are listed lowest first, and the birefringence is their spread.", "Tensors have x along a and y in the plane of a and b, and a Born tensor is that of the atom at its site's listed position, with a row for each direction of the field. An element's sites are numbered in the structure's order.", "The listed frequencies are harmonic, at Γ and transverse, with each degenerate set given once. Stability away from Γ wasn't calculated.", "The remaining notes are on the crystal's structure and ground state.", "In our tests on five chlorides and bromides, the gap in r²SCAN with a U was up to 1.5 eV too narrow. We have tested no fluoride, whose gap may be several eV too narrow.", "r²SCAN+U can choose the wrong magnetic order, or give one to a crystal that really has none."], "structure": {"cell": {"a": 7.348, "b": 7.046, "c": 7.194, "beta": 119.56}, "sites": [["Ni", "4a", 0, 0, 0], ["B", "4e", 0, 0.3945, 0.25], ["F", "4e", 0, 0.9109, 0.25], ["F", "8f", 0.0101, 0.2806, 0.4151], ["F", "8f", 0.177, 0.4895, 0.8315]], "relaxed_in": "r²SCAN+U (U = 2.4 eV on Ni)", "starting_structure": "a calculated one from the Alexandria database"}, "values": {"static_permittivity": 3.94, "electronic_permittivity": 2.0, "ionic_permittivity": 1.94, "refractive_index": 1.41, "principal_refractive_indices": [1.396, 1.408, 1.437], "birefringence": 0.041, "reflectance_below_the_gap": 0.029, "electronic_polarisability_Å3_per_formula_unit": 4.83, "static_permittivity_tensor": [[4.27, 0, 0.3], [0, 3.73, 0], [0.3, 0, 3.83]], "electronic_permittivity_tensor": [[2.0, 0, -0.03], [0, 1.95, 0], [-0.03, 0, 2.05]], "born_charges_e": [{"site": "Ni", "mean": 2.16, "tensor": [[2.19, -0.04, -0.11], [-0.19, 1.97, -0.01], [-0.12, 0, 2.33]]}, {"site": "B", "mean": 2.52, "tensor": [[2.57, 0, 0.08], [0, 2.51, 0], [0.11, 0, 2.49]]}, {"site": "F1", "mean": -0.99, "tensor": [[-0.88, 0, 0.46], [0, -0.68, 0], [0.46, 0, -1.41]]}, {"site": "F2", "mean": -0.91, "tensor": [[-0.63, -0.23, 0.21], [-0.25, -1.14, 0.46], [0.21, 0.44, -0.96]]}, {"site": "F3", "mean": -0.94, "tensor": [[-1.31, 0.38, -0.43], [0.38, -0.76, 0.18], [-0.43, 0.19, -0.75]]}], "infrared_active_frequencies_cm-1": [78, 99, 126, 155, 189, 195, 205, 222, 251, 280, 340, 392, 407, 511, 538, 543, 578, 796, 998, 1037, 1051], "permittivity_that_each_adds": [0.01, 0.04, 0.03, 0.14, 0.08, 0.05, 0.29, 0.14, 0.26, 0.28, 0.0, 0.0, 0.05, 0.0, 0.0, 0.0, 0.14, 0.0, 0.14, 0.14, 0.16], "other_optical_frequencies_cm-1": [53, 86, 91, 137, 168, 192, 231, 252, 336, 380, 509, 525, 540, 567, 800, 1016, 1020, 1091], "highest_polar_longitudinal_frequency_cm-1": 1175}, "ground_state": {"method": "r²SCAN+U", "program": "dft", "energy_above_hull_meV_per_atom": 0, "magnetic_order": "antiferromagnetic"}, "notes_on_the_results": {"notes": ["Of the 1.94 that the ions add to the mean permittivity, 0.29 comes from the vibration at 205 cm⁻¹ (kinetic energy 83% F and 17% Ni), 0.28 from that at 280 cm⁻¹ (61% F and 38% Ni) and 0.26 from that at 251 cm⁻¹ (70% Ni and 27% F). The lowest vibration that adds 0.1 or more is at 155 cm⁻¹ (55% F and 40% Ni), and adds 0.14. The polar vibrations' mean frequency, weighted by what each adds and taken over inverse squares, is 260 cm⁻¹. That leaves out those under 155 cm⁻¹, which together add only 0.07.", "The lowest optical vibration's kinetic energy is 96% F, and the highest one's 79% B and 21% F.", "The structure's symmetry forbids piezoelectricity.", "For comparison, the crystal was relaxed again and calculated wholly in PBEsol, with a U of 6.2 eV on Ni. Its volume there is 3.5% larger. Its gap on the k-mesh is then 4.73 eV. That gives a mean electronic permittivity of 2.09 and a static one of 4.20, with the lowest vibration at 46 cm⁻¹. That relaxation, and any run in PBEsol with phonons or Berry phases, count in this record's times, but not in its values."]}, "run_times": {"this_property": ["r²SCAN+U finite-difference Γ-point phonons with their ground state (14 atoms, 60 k-points, spin-polarised): 3.4 min on 16 vCPUs (AMD EPYC).", "r²SCAN+U single point with Berry-phase polarisation, 22 runs (14 atoms, 5×5×5 k-mesh, spin-polarised): 13 to 27 s each on 16 vCPUs, summing to 7.4 min.", "HSE06 single point (14 atoms, 18 k-points, spin-polarised): 16 s on 16 vCPUs (AMD EPYC).", "HSE06 DFPT permittivity and Born charges with their ground state (14 atoms, 18 k-points, further k-points of its own for the field's response, spin-polarised): 2.8 min on 16 vCPUs (AMD EPYC).", "PBEsol+U single point (14 atoms, 60 k-points, spin-polarised): 12 s on 4 vCPUs (AMD EPYC).", "PBEsol+U single point (14 atoms, 243 k-points, spin-polarised): 18 s on 16 vCPUs (AMD EPYC).", "PBEsol+U relaxation (14 atoms, 60 k-points, spin-polarised, 7 steps): 12 s on 16 vCPUs (AMD EPYC).", "PBEsol+U single point with band energies, 2 runs (14 atoms, 243 k-points, spin-polarised): 17 s (bands at 187 k-points) and 18 s (bands at 33 k-points) on 16 vCPUs (AMD EPYC).", "PBEsol+U DFPT Γ-point phonons, permittivity and Born charges with their ground state (14 atoms, 60 k-points, further k-points of its own for the field's response, spin-polarised): 71 s on 16 vCPUs (AMD EPYC).", "Together these used 4.3 vCPU-hours."]}}